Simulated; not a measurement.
{"material": "amorphous SiO₂/largely crystalline HfO₂ with an oxide layer of 50% U and 50% Zr", "family": "dipole layers between amorphous silica and largely crystalline hafnia", "design": {"dopant": "U", "codopant": "Zr", "share": 50}, "added_cations_1e14_per_cm2": {"U": 3.63, "Zr": 3.63}, "method": "Learned potentials made this structure. NEP89 quenched the two films, and PET-MAD relaxed them, and then, with every mass set to 25 u, melted the middle of the stack at 5000 K, held it at 3200 K for 4.5 ps, cooled it to 1400 K in 9 ps and then to 100 K, and relaxed it. r²SCAN at 500 eV (PAW, Γ point, dipole correction) then relaxed it for up to 12 steps, towards 0.12 eV/Å. Atoms tagged 0 stayed where the potentials put them, and those tagged 2 moved as one body. The undoped stacks' and crystalline oxides' values were calculated beforehand in the DFT code, with the same PAW files. A threshold shift is the vacuum step of a blank, which is the same stack with a layer of HfO₂, less this stack's.", "check_against_measurements": "This method missed its check: for six elements, differences between mean shifts were 0.32 V off, where 0.25 was allowed and predicting no change gives 0.44. That supports a large change's direction, and not its size. The other quantities are unchecked. No measured shift was compared for U. No measured shift was compared for Zr.", "limits": "There is no silicon channel, gate metal or fixed charge, and the layer was put at the interface by hand. The potentials have no explicit long-range electrostatics. PET-MAD's energies favour large dipoles more than r²SCAN's do, so it probably exaggerates differences between layers. The slab's free faces can set its gap. The melt's height is fixed by an assumed volume for each oxide, which the added thickness mostly repeats.", "note": "This is one small glass. Its step scatters from glass to glass by 0.6 to 1.2 V, depending on the layer, so only the mean of many is a prediction. A state's shares are as the DFT code divides it among the atoms, and another division would give other shares.", "zero_of_the_shifts": "The blank only adds HfO₂ to HfO₂, which should shift nothing, yet its vacuum step lies 0.26 ± 0.05 V from that of the stack with no layer, for an unknown cause. So the zero of these shifts is unsure by about that much, and those from the blank were mostly more negative than the measured ones. This layer's mean shift is negative from the blank and positive from the stack with no layer, so the calculation doesn't show which way it moves a threshold.", "threshold_shift_of_all_cells_V": {"mean": -0.184, "standard_error": 0.067, "cells": 123, "mean_from_the_stack_with_no_layer": 0.084}, "r2SCAN": {"vacuum_step_hafnia_less_silica_eV": -1.886, "slab_gap_eV": 1.44, "highest_filled_state_shares": {"O": 0.96, "Si": 0.02, "Hf": 0.0, "Zr": 0.01, "U": 0.01}, "lowest_empty_state_shares": {"O": 0.1, "Si": 0.0, "Hf": 0.01, "Zr": 0.0, "U": 0.9}, "threshold_shift_V": 0.831, "largest_force_left_eV_per_angstrom": 0.099, "dopants": {"U": {"effective_coordination_number": 4.89, "oxygen_bond_angstrom": 2.039, "share_of_its_oxygens_on_Si": 0.05, "share_of_its_oxygens_on_Hf": 0.85}, "Zr": {"effective_coordination_number": 5.21, "oxygen_bond_angstrom": 2.069, "share_of_its_oxygens_on_Si": 0.48, "share_of_its_oxygens_on_Hf": 0.62}}, "Si_O_Si_bridges": 41, "oxygens_on_one_Si": 14, "O_O_bonds": 0}, "structure_from_the_learned_potentials": {"cell_angstrom": [10.5, 10.5, 30.0], "elements": "O Si O O O Si Si Si Si O O Si O O Si O O Si O O O Si O O O O O Si Si Si O O O O O Si O Si O Si O O O Si Si O O O Si Si O O Si O Si O O O O O O Si O O Si O O O O O O Si Hf O O Hf O Hf O Hf O O Hf O Hf O O O O O Hf Hf Hf O O Hf O O O Hf O Hf O Hf O O O O Hf Hf Hf Hf O Hf O O O Hf O O O O O Hf O Hf O O O O Hf O O O O Hf O O O O O Hf O O Zr O U O O O O O U O U O O O O O O O O U Zr O O O Zr O Zr O", "tags": "0001011010000111101011011110001101000101110000011001111010000110010101112222112111222211111122212211222211112211122221122121221111122111212222111111111111111111111111111111", "positions_angstrom": [[9.705, 2.914, 5.305], [5.353, 4.503, 6.716], [2.316, 9.972, 5.829], [6.19, 3.86, 10.63], [0.91, 6.389, 7.645], [6.483, 0.768, 12.653], [4.965, 9.139, 11.408], [0.956, 6.766, 6.046], [1.971, 8.501, 11.064], [6.154, 0.969, 7.911], [7.594, 1.298, 5.743], [10.492, 2.656, 8.455], [0.578, 3.699, 7.36], [7.649, 9.021, 9.731], [5.061, 2.803, 11.093], [1.634, 7.433, 9.904], [1.713, 9.982, 10.409], [9.18, 1.547, 6.081], [5.153, 9.812, 9.943], [6.654, 5.392, 6.336], [1.143, 3.204, 11.486], [9.243, 7.132, 15.93], [1.204, 1.643, 8.833], [4.909, 6.908, 16.507], [0.193, 3.872, 14.165], [5.724, 2.191, 12.437], [10.091, 5.204, 11.929], [7.882, 5.614, 7.342], [3.874, 9.891, 6.366], [2.011, 6.292, 8.831], [9.868, 1.375, 15.214], [6.461, 6.404, 9.881], [5.508, 2.968, 6.198], [3.506, 8.476, 11.545], [10.183, 0.298, 5.732], [0.75, 9.684, 6.295], [4.953, 0.424, 5.663], [7.749, 7.416, 9.559], [9.308, 1.839, 7.68], [2.322, 4.312, 11.276], [1.004, 8.093, 12.285], [3.709, 3.562, 11.447], [0.666, 5.363, 5.223], [6.073, 1.426, 6.345], [3.725, 6.947, 6.528], [9.153, 5.271, 6.497], [5.13, 4.514, 8.337], [2.177, 4.955, 9.756], [10.088, 3.672, 11.303], [10.303, 4.247, 6.038], [4.221, 5.457, 6.071], [9.84, 3.406, 9.727], [0.732, 0.101, 9.289], [7.793, 6.13, 12.574], [6.331, 4.852, 9.406], [3.804, 10.355, 7.93], [9.739, 0.137, 9.969], [2.442, 7.147, 5.592], [4.506, 8.368, 6.291], [0.769, 9.697, 7.928], [0.193, 8.203, 5.829], [6.306, 6.8, 12.863], [7.456, 0.614, 11.342], [7.91, 7.113, 7.992], [4.909, 0.551, 8.88], [5.232, 10.233, 12.562], [7.689, 4.542, 8.563], [4.642, 1.809, 9.861], [3.37, 6.848, 8.125], [8.911, 9.109, 12.057], [9.103, 7.001, 10.308], [8.469, 9.986, 10.775], [0.874, 6.627, 24.338], [0.866, 2.624, 22.77], [0.874, 5.15, 22.955], [4.372, 1.373, 24.351], [0.676, 9.503, 19.158], [4.471, 8.241, 20.593], [2.624, 5.476, 24.771], [0.8, 2.801, 20.646], [2.539, 3.964, 21.093], [9.545, 9.091, 21.105], [6.122, 4.036, 23.244], [6.124, 0.224, 24.777], [0.87, 1.369, 24.35], [7.87, 10.403, 22.956], [3.888, 2.798, 18.995], [9.445, 4.002, 16.784], [4.268, 6.172, 20.538], [6.582, 9.778, 17.045], [8.706, 4.568, 13.567], [2.35, 0.199, 18.603], [7.873, 6.625, 24.341], [4.369, 7.873, 22.763], [0.872, 10.405, 22.949], [6.51, 7.787, 17.636], [2.621, 2.666, 24.725], [7.867, 2.626, 22.765], [0.662, 3.709, 18.849], [9.296, 10.424, 19.389], [6.125, 7.916, 24.718], [7.872, 1.374, 24.349], [4.373, 10.401, 22.962], [2.622, 4.034, 23.249], [6.695, 6.711, 19.361], [7.312, 0.845, 19.629], [1.792, 1.21, 20.146], [4.601, 8.016, 18.636], [6.122, 9.288, 23.246], [9.621, 9.29, 23.235], [3.496, 3.348, 16.799], [0.163, 2.379, 16.701], [9.717, 0.865, 17.716], [4.373, 6.62, 24.346], [2.616, 7.918, 24.716], [9.615, 2.67, 24.727], [7.868, 7.876, 22.756], [0.776, 8.017, 20.508], [8.097, 8.796, 18.905], [9.623, 5.481, 24.769], [4.372, 5.149, 22.956], [7.396, 1.835, 16.75], [9.623, 7.921, 24.706], [7.927, 7.667, 20.555], [4.369, 2.622, 22.766], [2.621, 9.287, 23.241], [4.287, 10.499, 19.187], [2.413, 6.665, 15.313], [6.178, 3.939, 21.142], [6.225, 8.924, 21.13], [10.091, 5.319, 18.487], [9.624, 0.226, 24.767], [6.122, 5.474, 24.769], [3.374, 5.163, 18.002], [7.257, 4.366, 14.944], [7.925, 2.964, 20.451], [2.618, 0.224, 24.77], [2.623, 8.868, 21.039], [7.872, 5.153, 22.953], [0.874, 7.875, 22.752], [6.119, 2.667, 24.72], [9.62, 4.038, 23.25], [9.69, 6.653, 20.089], [5.426, 4.232, 16.785], [5.416, 5.444, 15.003], [1.575, 3.978, 16.335], [4.359, 4.319, 20.022], [8.349, 4.38, 18.978], [9.555, 1.595, 20.474], [4.634, 1.554, 16.782], [9.653, 6.403, 14.456], [10.455, 6.616, 16.923], [5.891, 0.999, 18.162], [6.352, 7.23, 14.423], [2.996, 7.094, 17.496], [2.223, 5.35, 12.544], [9.024, 8.736, 15.75], [7.89, 6.536, 16.736], [2.046, 1.615, 17.214], [8.92, 3.073, 12.265], [2.529, 8.926, 17.275], [3.627, 4.247, 14.963], [1.606, 6.807, 19.107], [1.544, 5.159, 14.523], [9.678, 7.291, 12.159], [6.033, 7.971, 11.79], [6.391, 3.002, 18.841], [5.256, 5.565, 12.981], [8.349, 0.204, 15.661], [7.269, 0.576, 14.054], [7.403, 3.834, 17.122], [9.586, 3.958, 21.187]]}, "structure_after_r2SCAN": {"cell_angstrom": [10.5, 10.5, 30.0], "elements": "O Si O O O Si Si Si Si O O Si O O Si O O Si O O O Si O O O O O Si Si Si O O O O O Si O Si O Si O O O Si Si O O O Si Si O O Si O Si O O O O O O Si O O Si O O O O O O Si Hf O O Hf O Hf O Hf O O Hf O Hf O O O O O Hf Hf Hf O O Hf O O O Hf O Hf O Hf O O O O Hf Hf Hf Hf O Hf O O O Hf O O O O O Hf O Hf O O O O Hf O O O O Hf O O O O O Hf O O Zr O U O O O O O U O U O O O O O O O O U Zr O O O Zr O Zr O", "tags": "0001011010000111101011011110001101000101110000011001111010000110010101112222112111222211111122212211222211112211122221122121221111122111212222111111111111111111111111111111", "positions_angstrom": [[9.705, 2.914, 5.305], [5.353, 4.503, 6.716], [2.316, 9.972, 5.829], [6.205, 3.844, 10.611], [0.91, 6.389, 7.645], [6.43, 0.775, 12.575], [4.983, 9.143, 11.355], [0.956, 6.766, 6.046], [2.011, 8.5, 11.048], [6.154, 0.969, 7.911], [7.594, 1.298, 5.743], [10.492, 2.656, 8.455], [0.578, 3.699, 7.36], [7.682, 9.032, 9.701], [5.062, 2.81, 11.067], [1.61, 7.402, 9.934], [1.743, 9.972, 10.39], [9.18, 1.547, 6.081], [5.192, 9.801, 9.904], [6.654, 5.392, 6.336], [1.152, 3.208, 11.504], [9.494, 7.314, 15.817], [1.204, 1.643, 8.833], [5.097, 6.937, 16.454], [0.286, 3.92, 14.202], [5.7, 2.213, 12.429], [10.144, 5.226, 11.935], [7.882, 5.614, 7.342], [3.874, 9.891, 6.366], [2.011, 6.292, 8.831], [9.789, 1.495, 14.825], [6.486, 6.4, 9.908], [5.508, 2.968, 6.198], [3.56, 8.411, 11.475], [10.183, 0.298, 5.732], [0.75, 9.684, 6.295], [4.953, 0.424, 5.663], [7.758, 7.424, 9.545], [9.308, 1.839, 7.68], [2.326, 4.297, 11.228], [1.08, 8.126, 12.313], [3.719, 3.582, 11.426], [0.666, 5.363, 5.223], [6.073, 1.426, 6.345], [3.725, 6.947, 6.528], [9.153, 5.271, 6.497], [5.13, 4.514, 8.337], [2.161, 4.935, 9.727], [10.104, 3.692, 11.306], [10.303, 4.247, 6.038], [4.221, 5.457, 6.071], [9.849, 3.412, 9.739], [0.748, 0.103, 9.278], [7.889, 6.229, 12.62], [6.334, 4.854, 9.398], [3.804, 10.355, 7.93], [9.761, 0.164, 9.967], [2.442, 7.147, 5.592], [4.506, 8.368, 6.291], [0.769, 9.697, 7.928], [0.193, 8.203, 5.829], [6.386, 6.875, 12.808], [7.434, 0.617, 11.295], [7.91, 7.113, 7.992], [4.909, 0.551, 8.88], [5.157, 10.267, 12.498], [7.689, 4.542, 8.563], [4.622, 1.795, 9.87], [3.37, 6.848, 8.125], [8.95, 9.139, 12.022], [9.126, 7.006, 10.276], [8.48, 10.007, 10.739], [0.851, 6.992, 24.1], [0.842, 2.99, 22.532], [0.85, 5.515, 22.716], [4.348, 1.738, 24.113], [0.751, 9.824, 18.854], [4.4, 8.705, 20.326], [2.6, 5.842, 24.533], [0.759, 3.178, 20.397], [2.494, 4.372, 20.874], [9.582, 9.451, 20.848], [6.098, 4.401, 23.006], [6.1, 0.59, 24.539], [0.847, 1.735, 24.112], [7.846, 10.769, 22.718], [3.773, 3.132, 18.916], [9.353, 4.125, 16.484], [4.396, 6.516, 20.29], [6.617, 9.915, 16.851], [8.79, 4.638, 13.595], [2.422, 0.52, 18.323], [7.849, 6.991, 24.103], [4.345, 8.239, 22.525], [0.848, 10.77, 22.711], [6.722, 7.928, 17.447], [2.597, 3.032, 24.487], [7.844, 2.991, 22.527], [0.627, 4.236, 18.711], [9.4, 10.736, 19.082], [6.101, 8.281, 24.48], [7.848, 1.74, 24.111], [4.35, 10.766, 22.724], [2.598, 4.4, 23.011], [6.934, 6.894, 19.152], [7.377, 0.975, 19.456], [1.724, 1.615, 19.746], [4.856, 8.3, 18.406], [6.098, 9.653, 23.008], [9.598, 9.656, 22.997], [3.408, 3.534, 16.741], [0.129, 2.613, 16.186], [9.688, 1.159, 17.352], [4.349, 6.986, 24.108], [2.592, 8.284, 24.478], [9.591, 3.036, 24.489], [7.844, 8.241, 22.518], [0.845, 8.399, 20.305], [8.196, 9.069, 18.653], [9.6, 5.846, 24.53], [4.348, 5.515, 22.717], [7.27, 1.89, 16.54], [9.599, 8.286, 24.468], [7.984, 8.018, 20.352], [4.345, 2.987, 22.528], [2.597, 9.652, 23.003], [4.237, 10.626, 19.22], [2.699, 6.816, 15.106], [6.168, 4.265, 20.891], [6.22, 9.194, 20.86], [9.845, 5.588, 18.241], [9.6, 0.592, 24.528], [6.099, 5.84, 24.531], [3.41, 5.407, 17.87], [7.195, 4.506, 14.837], [7.886, 3.177, 20.281], [2.594, 0.589, 24.532], [2.573, 9.341, 20.909], [7.848, 5.518, 22.715], [0.851, 8.24, 22.514], [6.096, 3.032, 24.482], [9.597, 4.403, 23.012], [9.837, 7.002, 19.785], [5.35, 4.265, 16.6], [5.334, 5.506, 14.837], [1.56, 4.343, 16.27], [4.317, 4.677, 19.862], [8.214, 4.468, 18.703], [9.564, 1.914, 20.172], [4.421, 1.552, 16.929], [9.841, 6.509, 14.382], [10.734, 6.848, 16.794], [5.919, 1.038, 18.059], [6.321, 7.294, 14.376], [3.217, 7.409, 17.304], [2.261, 5.373, 12.486], [9.163, 8.877, 15.594], [8.229, 6.665, 16.705], [1.954, 1.917, 16.904], [8.93, 3.152, 12.3], [2.749, 9.247, 17.013], [3.544, 4.266, 14.812], [2.168, 7.477, 19.058], [1.624, 5.346, 14.442], [9.75, 7.337, 12.086], [6.128, 8.058, 11.758], [6.28, 3.013, 18.668], [5.324, 5.641, 12.84], [8.386, 0.303, 15.486], [7.199, 0.555, 13.97], [7.316, 3.851, 16.904], [9.497, 4.274, 20.94]]}, "run_times": ["melt and quench of 2 cells with the learned potential PET-MAD, 64 runs (172 atoms): 4,223 to 6,069 s each on 4 vCPUs (AMD EPYC).", "r²SCAN relaxation, 127 runs (172 atoms): 439 to 5,403 s each on 16 vCPUs (AMD EPYC, Intel Xeon).", "HSE06 single point, 4 runs (172 atoms): 706 to 1,193 s each on 16 vCPUs (AMD EPYC, Intel Xeon)."]}